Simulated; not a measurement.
{"formula": "CdBeO2", "space_group": "Pna2_1", "property": "spontaneous polarisation and its reversal", "method": {"name": "r²SCAN, by the Berry phase along a path from a relaxed non-polar structure, at 0 K", "program": "The DFT code, with our own scripts for that structure, the path, the branch and the barrier", "known_error": "In our tests on 22 ferroelectric phases, the polarisation at 0 K was typically 28% from the one measured at finite temperature and usually too high, by half or more in all five with barriers under 5 meV per atom. At worst it was 6.6 times the measured one in SrBi₂Ta₂O₉ and 3.5 times in Sn₂P₂S₆, or 1.9 and 2.3 times other published values, which we took up only after seeing those misses. No measurement tests the barrier or the field."}, "notes": ["The polarisation is the change from the reference, a non-polar structure halfway to the reversed crystal, on the one branch that the Berry phase follows over 7 points of a path from there to the crystal, which are interpolated and not relaxed. It is the charge that this route carries, and one that moves other atoms, or turns whole molecules, can give another size or the opposite sign.", "The reference was relaxed with its symmetry held, and is given with its own axes, origin and order of sites.", "The shifts of the crystal's sites run from the reference to the crystal, and are measured from the mean of the O atoms.", "The reference is the top of the path. Another route could be easier.", "The ideal field comes from the path's steepest slope of the energy against the polarisation, with the whole crystal turning over at once. Real crystals switch at far lower fields, by moving the walls between domains, if they don't break down first.", "Of six far references that were found, DFT was given only the two that a learned potential, PET-OMat, chose after relaxing each itself. No value here is the potential's.", "References were sought only in the crystal's primitive cell. An antipolar order that needs a larger cell wasn't tried, and could lie far lower, even below the crystal.", "Beside a near reference, a far one is taken for the top of the polar well only where a firm path with a low barrier leads to it.", "The remaining notes are on the crystal's structure and ground state.", "The gap of an oxide of Zn, Cd, In or tetravalent Sn in r²SCAN is often half the real one."], "caution": "Some of these results are doubtful; see the notes after them.", "values": {"spontaneous_polarisation_μC_per_cm2": 90.6, "switching_barrier_upper_bound_meV_per_atom": 148, "polar_well_depth_upper_bound_meV_per_atom": 148, "ideal_switching_field_upper_bound_MV_per_cm": 45.2, "its_components_along_the_axes_μC_per_cm2": {"c": 90.6}, "quanta_between_branches_μC_per_cm2": {"c": 47.8}, "shifts_along_the_polarisation_Å": {"Cd": 0.59, "Be": 0.62, "O1": -0.28, "O2": 0.28}, "reference_band_gap_eV": 1.73, "reference_energy_above_the_crystal_meV_per_atom": 148, "reference_structure": {"space_group": "Pnma", "cell": {"a": 5.093, "b": 5.461, "c": 6.676}, "sites": [["Cd", "4c", 0.0716, 0.25, 0.1075], ["Be", "4c", 0.0779, 0.25, 0.6352], ["O", "4c", 0.383, 0.25, 0.6807], ["O", "4c", 0.4907, 0.25, 0.0836]]}}, "structure": {"cell": {"a": 5.225, "b": 6.414, "c": 5.013}, "sites": [["Cd", "4a", 0.0908, 0.1221, 0], ["Be", "4a", 0.0632, 0.6252, 0.0069], ["O", "4a", 0.0272, 0.5759, 0.3282], ["O", "4a", 0.1252, 0.1712, 0.4382]], "relaxed_in": "r²SCAN", "starting_structure": "a calculated one from the Alexandria database"}, "ground_state": {"method": "r²SCAN", "program": "dft", "energy_above_hull_meV_per_atom": 90, "magnetic_order": "none"}, "notes_on_the_results": {"notes": ["The path has a gap at every point that was calculated.", "Another reference, in space group Pnma, lies 164 meV per atom above the crystal. Its unrelaxed path's barrier is 164 meV per atom. By that route the polarisation would be 5.0 μC/cm² along −c, since other atoms end in other places, and so more or less charge is carried across the crystal.", "The search went on to far references, which take a large shear, or a shift of over 1.2 Å for some atom or 0.56 Å as a root mean square. Their paths' values are printed only for comparison, since a real crystal may well not switch by so long a route.", "A far one, in space group C222_1, lies 49.8 meV per atom above the crystal. Its unrelaxed path's barrier is 198 meV per atom, and it carries 52.8 μC/cm².", "A far one, in space group C222_1, lies 94.0 meV per atom above the crystal. Its unrelaxed path's barrier is 200 meV per atom, and it carries 5.0 μC/cm²."]}, "run_times": {"this_property": ["r²SCAN relaxation, 7 runs (16 atoms): from 10 s (54 k-points, 2 steps) to 44 s (48 k-points, 11 steps) on 4 vCPUs (Intel Xeon), summing to 2.9 min.", "r²SCAN relaxation (16 atoms, 120 k-points, 2 steps): 10 s on 16 vCPUs (Intel Xeon).", "r²SCAN single point, 4 runs (16 atoms): from 20 s (240 k-points) to 28 s (216 k-points) on 4 vCPUs (Intel Xeon), summing to 97 s.", "r²SCAN single point with band energies, 8 runs (16 atoms): from 8 s (54 k-points, bands at 4 k-points) to 19 s (54 k-points, bands at 15 k-points) on 4 vCPUs (Intel Xeon), summing to 1.9 min.", "r²SCAN single point with band energies, 3 runs (16 atoms): from 10 s to 18 s (both of those: 54 k-points, bands at 87 k-points) on 16 vCPUs (Intel Xeon), summing to 46 s.", "r²SCAN single point with Berry-phase polarisation, 17 runs (16 atoms): from 21 s to 60 s (both of those: 294 k-points) on 4 vCPUs (Intel Xeon), summing to 11 min.", "r²SCAN single point with Berry-phase polarisation, 17 runs (16 atoms, 7×7×7 k-mesh): 15 to 42 s each on 16 vCPUs (Intel Xeon), summing to 6.8 min.", "The learned potential PET-OMat, screening of polarisation-switching paths (16 atoms, 6 paths): 50 s on 4 vCPUs (AMD EPYC).", "Together these used 3.3 vCPU-hours."]}}